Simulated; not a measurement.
{"formula": "Ti9ZnBi2", "space_group": "P4/mmm", "property": "electric field gradients and quadrupole couplings", "method": {"name": "r²SCAN", "program": "dft", "known_error": "In our tests on 74 crystals, none a known magnet or with a U, 83 quadrupole couplings lay typically 10% from the measured ones, but small ones can be far off, and in four salts with nearly degenerate d orbitals Fe's Mössbauer splittings were mostly 1.6 to 3 times too large."}, "notes": ["The gradients are for atoms at rest. Vzz is the tensor's principal value of largest size. A coupling is the size of eQVzz/h, for the isotope's tabulated quadrupole moment Q (Stone, IAEA, INDC(NDS)-0833, 2021, and for Bi arXiv:2503.19488). A site's number counts its element's sites in the structure's order. The gradients are calculated with harder PAW data than usual, which can change the gradients at elements other than Bi by about a tenth.", "Spin–orbit coupling is left out, which can move the gradients at and beside Bi. In our tests it moved some heavy elements' by next to nothing, and Bi's in Bi₂Se₃ by over half.", "The remaining notes are on the crystal's structure and ground state.", "r²SCAN can give a metal moments that are too large, or that the real one lacks, and can choose the wrong order."], "caution": "Some of these results are doubtful; see the notes after them.", "values": {"sites": {"Ti1": {"Vzz_1e21_V_per_m2": -0.69, "asymmetry": 0.3, "isotope": "49Ti", "quadrupole_coupling_size_MHz": 4.13, "highest_NQR_line_MHz": 0.877}, "Ti2": {"Vzz_1e21_V_per_m2": -6.23, "asymmetry": 0.23, "isotope": "49Ti", "quadrupole_coupling_size_MHz": 37.2, "highest_NQR_line_MHz": 7.93}, "Ti3": {"Vzz_1e21_V_per_m2": -8.62, "asymmetry": 0.04, "isotope": "49Ti", "quadrupole_coupling_size_MHz": 51.5, "highest_NQR_line_MHz": 11.0}, "Ti4": {"Vzz_1e21_V_per_m2": -3.38, "asymmetry": 0.35, "isotope": "49Ti", "quadrupole_coupling_size_MHz": 20.2, "highest_NQR_line_MHz": 4.27}, "Zn": {"Vzz_1e21_V_per_m2": 0.44, "asymmetry": 0.82, "isotope": "67Zn", "quadrupole_coupling_size_MHz": 1.28, "highest_NQR_line_MHz": 0.35}, "Bi": {"Vzz_1e21_V_per_m2": 11.0, "asymmetry": 0.28, "Vzz_axis": "at 85° to its shortest bond (to Ti)", "isotope": "209Bi", "quadrupole_coupling_size_MHz": 112, "highest_NQR_line_MHz": 18.6}}}, "structure": {"cell": {"a": 4.096, "c": 12.886}, "sites": [["Ti", "1a", 0, 0, 0], ["Ti", "2e", 0, 0.5, 0.5], ["Ti", "2g", 0, 0, 0.326], ["Ti", "4i", 0, 0.5, 0.1522], ["Zn", "1c", 0.5, 0.5, 0], ["Bi", "2h", 0.5, 0.5, 0.3274]], "relaxed_in": "r²SCAN", "starting_structure": "a calculated one from the Alexandria database"}, "ground_state": {"method": "r²SCAN", "program": "dft", "energy_above_hull_meV_per_atom": 57, "magnetic_order": "antiferromagnetic"}, "notes_on_the_results": {"notes": ["By Löwdin's projections, Bi's p orbital along the axis of Vzz holds 1.31 electrons, and the two across it 1.31 each on average. These counts move charge from anions to cations, so they compare only between sites with like neighbours, and to about 0.03 electron. In our tests an imbalance of under 0.2 electron followed the gradient poorly.", "At Ti1, Ti2, Ti3, Ti4 and Zn, a coarser mesh of k-points may change the gradient by up to a quarter, or by 0.04 × 10²¹ V/m² where it is small.", "The gradients are those of the magnetic state, whose order, uneven filling of the orbitals or slight distortion can give a site a gradient or an asymmetry that the structure's symmetry forbids. Where it makes a site's atoms differ, the largest is given. Vzz runs from −3.38 to −2.79 at Ti4. An NQR line leaves out the hyperfine field of that order, which would split it.", "Where the asymmetry is near 1, Vzz's sign and axis say little.", "The remaining notes are on the crystal's structure and ground state.", "In its magnetic order, a distortion strains the crystal by up to 1.0% and shifts atoms by up to 0.05 Å, which is averaged out in the structure that is given."]}, "run_times": {"this_property": ["r²SCAN single point with electric field gradients, 2 runs (24 atoms, spin-polarised, 800 eV cutoff): 15 min (210 k-points) and 40 min (432 k-points) on 16 vCPUs.", "r²SCAN single point (24 atoms, 216 k-points, spin-polarised): 4.6 min on 16 vCPUs (AMD EPYC).", "Together these used 16 vCPU-hours."]}}